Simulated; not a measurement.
{"material": "amorphous SiO₂/largely crystalline HfO₂ with an oxide layer of 75% La and 25% Sm", "family": "dipole layers between amorphous silica and largely crystalline hafnia", "design": {"dopant": "La", "codopant": "Sm", "share": 25}, "added_cations_1e14_per_cm2": {"La": 5.44, "Sm": 1.81}, "method": "Learned potentials made this structure. NEP89 quenched the two films, and PET-MAD relaxed them, and then, with every mass set to 25 u, melted the middle of the stack at 5000 K, held it at 3200 K for 4.5 ps, cooled it to 1400 K in 9 ps and then to 100 K, and relaxed it. r²SCAN in our DFT code at 500 eV (PAW, Γ point, dipole correction) then relaxed it for up to 12 steps, towards 0.12 eV/Å. Atoms tagged 0 stayed where the potentials put them, and those tagged 2 moved as one body. The undoped stacks' and crystalline oxides' values were calculated beforehand in our DFT code, with the same PAW files. A threshold shift is the vacuum step of a blank, which is the same stack with a layer of HfO₂, less this stack's. The learned potential is poor for open 4f shells, so it melted Y in place of Sm, and only the DFT relaxation tells the two apart. There Sm is trivalent, with its 4f electrons held in the core, so their levels are left out of the gap.", "check_against_measurements": "This method missed its check: for six elements, differences between mean shifts were 0.32 V off, where 0.25 was allowed and predicting no change gives 0.44. That supports a large change's direction, and not its size. The other quantities are unchecked. No measured shift was compared for Sm.", "limits": "There is no silicon channel, gate metal or fixed charge, and the layer was put at the interface by hand. The potentials have no explicit long-range electrostatics. PET-MAD's energies favour large dipoles more than r²SCAN's do, so it probably exaggerates differences between layers. The slab's free faces can set its gap. The melt's height is fixed by an assumed volume for each oxide, which the added thickness mostly repeats.", "note": "This is one small glass. Its step scatters from glass to glass by 0.6 to 1.2 V, depending on the layer, so only the mean of many is a prediction. A state's shares are as our DFT code divides it among the atoms, and another division would give other shares.", "caution": "Some of these results are doubtful; see the notes after them.", "zero_of_the_shifts": "The blank only adds HfO₂ to HfO₂, which should shift nothing, yet its vacuum step lies 0.26 ± 0.05 V from that of the stack with no layer, for an unknown cause. So the zero of these shifts is unsure by about that much, and those from the blank were mostly more negative than the measured ones.", "threshold_shift_of_all_cells_V": {"mean": -0.629, "standard_error": 0.072, "cells": 127, "mean_from_the_stack_with_no_layer": -0.373}, "r2SCAN": {"vacuum_step_hafnia_less_silica_eV": -1.885, "slab_gap_eV": 4.074, "highest_filled_state_shares": {"Si": 0.03, "O": 0.96, "Hf": 0.0, "La": 0.0, "Sm": 0.01}, "lowest_empty_state_shares": {"Si": 0.01, "O": 0.38, "Hf": 0.12, "La": 0.48, "Sm": 0.01}, "threshold_shift_V": 0.044, "largest_force_left_eV_per_angstrom": 0.077, "dopants": {"La": {"effective_coordination_number": 5.05, "oxygen_bond_angstrom": 2.413, "share_of_its_oxygens_on_Si": 0.44, "share_of_its_oxygens_on_Hf": 0.56}, "Sm": {"effective_coordination_number": 5.01, "oxygen_bond_angstrom": 2.287, "share_of_its_oxygens_on_Si": 0.8, "share_of_its_oxygens_on_Hf": 0.1}}, "Si_O_Si_bridges": 40, "oxygens_on_one_Si": 16, "O_O_bonds": 0}, "structure_from_the_learned_potentials": {"cell_angstrom": [10.5, 10.5, 30.0], "elements": "Si O O O O Si Si O O O Si O Si O O Si Si O Si Si O O O O O O O Si O O Si O O O O O O O Si O Si Si O O Si O Si O O O O Si O O O O Si O O O Si O O Si O O Si O O Si Si Si O O O O Hf O O Hf Hf O O O O O Hf O O O O O Hf O O O Hf O O O O O O Hf O O Hf Hf Hf O O O O O Hf O O Hf Hf Hf O O Hf O O Hf O O O O Hf Hf O O Hf O Hf O Hf Hf O Hf Hf O La La O O O O La La O O O O La Sm O Sm O O La O", "tags": "11111010010010001101010101001101001111001001101010010010000111100101101111211121121112111212112221221111212212122111111222222121212211222212222211111111111111111111", "positions_angstrom": [[8.442, 3.992, 14.197], [7.264, 0.617, 10.718], [1.977, 8.072, 11.045], [8.434, 2.497, 14.85], [7.617, 8.529, 11.404], [1.683, 9.349, 6.134], [9.552, 6.155, 9.736], [3.358, 4.165, 8.73], [4.925, 0.256, 5.892], [9.09, 6.522, 11.253], [9.61, 0.079, 6.319], [5.833, 0.377, 8.359], [3.684, 2.725, 11.704], [0.012, 7.313, 9.011], [5.95, 8.423, 5.563], [5.747, 9.278, 8.629], [8.04, 2.009, 10.243], [2.238, 3.142, 12.211], [7.364, 8.308, 6.407], [6.387, 4.255, 11.778], [2.105, 6.207, 7.978], [7.413, 7.116, 13.531], [8.967, 1.576, 6.141], [1.655, 9.234, 14.654], [4.511, 8.769, 7.683], [5.503, 9.132, 10.192], [7.072, 8.589, 7.99], [4.584, 9.181, 6.089], [9.431, 2.032, 11.008], [4.385, 1.647, 12.814], [1.116, 0.447, 8.44], [6.604, 5.834, 11.468], [8.209, 4.13, 6.831], [3.106, 8.949, 5.411], [9.502, 9.489, 14.689], [3.544, 6.806, 12.781], [7.092, 3.272, 10.712], [3.056, 10.191, 11.888], [8.014, 2.541, 7.063], [8.266, 6.064, 8.731], [6.604, 9.749, 11.221], [0.682, 6.831, 7.606], [0.907, 7.991, 6.528], [0.479, 9.808, 12.391], [4.223, 0.016, 12.909], [1.533, 2.036, 8.425], [0.285, 9.005, 13.802], [8.243, 2.182, 8.635], [1.976, 5.505, 10.835], [2.145, 10.183, 7.446], [6.48, 2.259, 6.655], [1.654, 9.624, 11.294], [10.131, 0.107, 7.876], [10.202, 5.732, 6.95], [4.791, 3.934, 11.795], [7.892, 6.78, 6.238], [8.597, 5.654, 7.182], [3.987, 2.076, 7.465], [8.492, 9.428, 5.999], [10.272, 4.731, 9.752], [2.993, 6.83, 11.273], [3.851, 6.534, 9.912], [7.009, 3.906, 13.288], [5.31, 1.259, 7.096], [0.48, 10.253, 5.44], [3.578, 2.103, 10.175], [3.064, 2.584, 8.663], [1.268, 10.41, 9.952], [5.742, 9.959, 12.596], [2.675, 5.5, 9.298], [1.578, 3.018, 16.491], [7.684, 6.989, 11.939], [9.211, 0.36, 18.546], [8.812, 3.014, 19.743], [1.934, 9.33, 22.775], [7.382, 0.056, 20.847], [0.11, 9.391, 19.082], [1.837, 5.869, 18.678], [8.932, 9.33, 22.773], [3.196, 4.356, 19.202], [1.848, 6.952, 20.553], [3.684, 9.004, 24.588], [0.209, 3.296, 17.365], [1.471, 3.28, 19.94], [0.312, 0.372, 20.669], [1.93, 1.358, 22.573], [10.288, 4.124, 19.139], [0.114, 5.464, 20.829], [3.484, 5.373, 20.941], [5.433, 4.079, 22.773], [6.011, 2.972, 17.11], [8.934, 4.082, 22.777], [5.237, 6.58, 20.443], [5.296, 0.192, 18.625], [3.683, 1.311, 24.528], [0.182, 6.564, 24.538], [3.685, 10.443, 23.057], [2.574, 0.542, 18.592], [7.183, 6.562, 24.533], [1.934, 4.082, 22.772], [8.948, 8.238, 18.982], [5.58, 8.087, 19.205], [3.652, 7.868, 20.764], [4.56, 1.879, 17.947], [0.186, 3.752, 24.587], [8.996, 5.606, 18.705], [5.433, 7.858, 24.163], [0.182, 10.445, 23.058], [3.865, 9.348, 19.283], [7.182, 3.752, 24.589], [3.961, 2.59, 19.822], [0.182, 9.006, 24.586], [8.931, 1.358, 22.577], [4.099, 1.196, 16.166], [2.602, 10.302, 16.071], [8.178, 5.039, 15.426], [4.96, 5.318, 18.819], [8.861, 1.174, 20.44], [9.024, 6.77, 20.407], [8.932, 7.858, 24.164], [8.934, 6.61, 22.579], [3.684, 6.562, 24.535], [5.432, 2.607, 24.163], [5.431, 1.357, 22.577], [0.183, 1.312, 24.53], [2.281, 1.443, 20.392], [7.181, 9.004, 24.588], [0.16, 8.059, 20.765], [5.431, 6.605, 22.58], [3.566, 8.848, 17.091], [8.933, 2.607, 24.163], [1.932, 7.859, 24.167], [7.237, 0.227, 16.101], [7.166, 5.974, 20.783], [0.184, 5.197, 23.064], [5.434, 9.329, 22.771], [3.684, 5.196, 23.062], [7.184, 1.311, 24.534], [1.88, 7.367, 17.095], [7.184, 5.194, 23.062], [1.932, 6.61, 22.582], [1.933, 2.607, 24.159], [7.184, 10.445, 23.06], [3.683, 3.753, 24.587], [7.099, 9.379, 18.014], [9.519, 0.854, 16.128], [9.738, 4.384, 13.326], [0.762, 9.327, 17.142], [0.372, 6.653, 16.115], [6.839, 7.366, 16.405], [6.993, 5.144, 17.508], [1.578, 5.753, 14.081], [3.551, 10.499, 20.941], [3.168, 6.61, 15.725], [4.096, 9.925, 14.409], [1.685, 3.897, 15.197], [4.986, 7.675, 14.796], [0.228, 3.603, 11.475], [1.38, 1.446, 16.058], [8.85, 7.224, 15.17], [2.904, 3.282, 17.454], [10.491, 7.434, 13.557], [6.12, 1.752, 14.962], [1.96, 8.38, 19.06]]}, "structure_after_r2SCAN": {"cell_angstrom": [10.5, 10.5, 30.0], "elements": "Si O O O O Si Si O O O Si O Si O O Si Si O Si Si O O O O O O O Si O O Si O O O O O O O Si O Si Si O O Si O Si O O O O Si O O O O Si O O O Si O O Si O O Si O O Si Si Si O O O O Hf O O Hf Hf O O O O O Hf O O O O O Hf O O O Hf O O O O O O Hf O O Hf Hf Hf O O O O O Hf O O Hf Hf Hf O O Hf O O Hf O O O O Hf Hf O O Hf O Hf O Hf Hf O Hf Hf O La La O O O O La La O O O O La Sm O Sm O O La O", "tags": "11111010010010001101010101001101001111001001101010010010000111100101101111211121121112111212112221221111212212122111111222222121212211222212222211111111111111111111", "positions_angstrom": [[8.472, 3.934, 14.176], [7.348, 0.523, 10.653], [2.085, 8.08, 10.969], [8.51, 2.412, 14.752], [7.689, 8.434, 11.336], [1.683, 9.349, 6.134], [9.587, 6.118, 9.696], [3.358, 4.165, 8.73], [4.925, 0.256, 5.892], [9.163, 6.406, 11.243], [9.61, 0.079, 6.319], [5.833, 0.377, 8.359], [3.756, 2.707, 11.669], [0.012, 7.313, 9.011], [5.95, 8.423, 5.563], [5.747, 9.278, 8.629], [8.098, 1.932, 10.227], [2.331, 3.124, 12.217], [7.364, 8.308, 6.407], [6.441, 4.2, 11.761], [2.105, 6.207, 7.978], [7.487, 7.04, 13.48], [8.967, 1.576, 6.141], [1.837, 9.08, 14.608], [4.511, 8.769, 7.683], [5.532, 9.089, 10.191], [7.072, 8.589, 7.99], [4.584, 9.181, 6.089], [9.504, 1.93, 10.959], [4.51, 1.621, 12.732], [1.116, 0.447, 8.44], [6.674, 5.762, 11.406], [8.209, 4.13, 6.831], [3.106, 8.949, 5.411], [9.683, 9.431, 14.629], [3.704, 6.837, 12.704], [7.156, 3.169, 10.76], [3.183, 10.18, 11.8], [8.014, 2.541, 7.063], [8.266, 6.064, 8.731], [6.692, 9.667, 11.175], [0.682, 6.831, 7.606], [0.907, 7.991, 6.528], [0.632, 9.802, 12.384], [4.338, -0.007, 12.829], [1.533, 2.036, 8.425], [0.458, 8.927, 13.75], [8.243, 2.182, 8.635], [2.036, 5.535, 10.863], [2.145, 10.183, 7.446], [6.48, 2.259, 6.655], [1.762, 9.619, 11.247], [10.131, 0.107, 7.876], [10.202, 5.732, 6.95], [4.842, 3.928, 11.745], [7.892, 6.78, 6.238], [8.597, 5.654, 7.182], [3.987, 2.076, 7.465], [8.492, 9.428, 5.999], [10.366, 4.726, 9.638], [3.105, 6.85, 11.218], [3.908, 6.508, 9.847], [7.029, 3.88, 13.288], [5.31, 1.259, 7.096], [0.48, 10.253, 5.44], [3.616, 2.084, 10.15], [3.064, 2.584, 8.663], [1.305, 10.417, 9.944], [5.861, 9.915, 12.564], [2.675, 5.5, 9.298], [1.728, 2.983, 16.361], [7.753, 6.904, 11.891], [9.342, 0.357, 18.426], [8.948, 3.031, 19.575], [2.044, 9.352, 22.649], [7.513, 0.078, 20.71], [0.236, 9.387, 18.967], [1.932, 5.826, 18.568], [9.042, 9.352, 22.647], [3.298, 4.33, 19.1], [1.954, 6.938, 20.431], [3.794, 9.026, 24.462], [0.356, 3.304, 17.213], [1.568, 3.272, 19.833], [0.413, 0.37, 20.571], [2.039, 1.379, 22.447], [10.434, 4.141, 18.978], [0.223, 5.463, 20.711], [3.583, 5.365, 20.828], [5.543, 4.1, 22.647], [6.159, 2.9, 17.054], [9.044, 4.104, 22.651], [5.34, 6.568, 20.329], [5.393, 0.172, 18.549], [3.792, 1.333, 24.402], [0.292, 6.585, 24.412], [3.794, 10.465, 22.931], [2.644, 0.51, 18.499], [7.293, 6.584, 24.407], [2.044, 4.104, 22.646], [9.079, 8.234, 18.85], [5.686, 8.073, 19.121], [3.757, 7.854, 20.668], [4.687, 1.866, 17.875], [0.296, 3.774, 24.461], [9.146, 5.629, 18.572], [5.543, 7.88, 24.037], [0.292, 10.467, 22.932], [3.971, 9.327, 19.191], [7.292, 3.774, 24.463], [4.063, 2.579, 19.738], [0.292, 9.028, 24.46], [9.041, 1.38, 22.451], [4.218, 1.168, 16.111], [2.727, 10.27, 15.992], [8.206, 4.929, 15.438], [5.044, 5.304, 18.715], [8.987, 1.198, 20.301], [9.142, 6.769, 20.275], [9.042, 7.88, 24.038], [9.044, 6.631, 22.453], [3.794, 6.584, 24.409], [5.542, 2.628, 24.037], [5.54, 1.379, 22.451], [0.292, 1.334, 24.404], [2.376, 1.434, 20.273], [7.291, 9.025, 24.462], [0.277, 8.055, 20.643], [5.541, 6.627, 22.454], [3.703, 8.832, 17.012], [9.043, 2.629, 24.037], [2.042, 7.881, 24.041], [7.356, 0.112, 15.973], [7.279, 5.961, 20.646], [0.293, 5.219, 22.938], [5.544, 9.35, 22.645], [3.794, 5.218, 22.936], [7.294, 1.333, 24.408], [2.04, 7.326, 16.985], [7.294, 5.216, 22.936], [2.042, 6.631, 22.456], [2.043, 2.629, 24.033], [7.294, 10.467, 22.934], [3.793, 3.775, 24.461], [7.206, 9.371, 17.942], [9.648, 0.806, 16.007], [9.764, 4.394, 13.345], [0.885, 9.303, 17.039], [0.572, 6.552, 16.022], [6.913, 7.332, 16.369], [7.08, 5.068, 17.489], [1.781, 5.714, 13.982], [3.653, 10.502, 20.83], [3.343, 6.556, 15.657], [4.209, 9.952, 14.342], [1.924, 3.833, 15.06], [5.157, 7.659, 14.745], [0.268, 3.588, 11.454], [1.507, 1.41, 15.939], [8.992, 7.142, 15.155], [3.026, 3.239, 17.363], [10.648, 7.37, 13.463], [6.206, 1.648, 14.874], [2.08, 8.346, 18.949]]}, "notes_on_the_results": {"known_limit": "Where our DFT code holds a lanthanide's 4f shell in the core, it uses pslibrary's PAW files with an added f projector. That projector was set by agreement with VASP, so a repeat in VASP isn't wholly independent. "}, "run_times": ["melt and quench of 2 cells with the learned potential PET-MAD, 64 runs (164 atoms): 2,258 to 6,462 s each on 4 vCPUs (AMD EPYC, Intel Xeon).", "r²SCAN relaxation in our DFT code, 128 runs (164 atoms): 135 to 974 s each on 16 vCPUs (AMD EPYC, Intel Xeon).", "HSE06 single point in our DFT code, 4 runs (164 atoms): 419 to 680 s each on 16 vCPUs (AMD EPYC, Intel Xeon)."]}